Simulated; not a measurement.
{"formula": "Cs2WS4", "space_group": "Pnma", "property": "band gap under pressure", "method": {"name": "r²SCAN+rVV10, from cells of slightly less and more volume with the shape and atoms relaxed, at 0 K", "program": "dft", "known_error": "In our tests of r²SCAN on nine mostly stiff crystals without moments, the gap's dE/d ln V was on average 1.0 eV from the measured one and its dE/dP 7 meV per GPa, though a soft crystal's error per GPa can be many times that."}, "notes": ["The slopes leave out spin–orbit coupling, which can change them.", "The remaining notes are on the crystal's structure and ground state.", "The gap in r²SCAN+rVV10 is typically 20 to 30% too narrow, by our tests."], "caution": "Some of these results are doubtful; see the notes after them.", "values": {"gap_slope_with_pressure_meV_per_GPa": -33.6, "gap_slope_with_log_volume_eV": 0.57, "least_direct_gap_slope_with_log_volume_eV": 0.57, "hydrostatic_bulk_modulus_GPa": 17.1}, "structure": {"cell": {"a": 10.023, "b": 7.22, "c": 12.746}, "sites": [["Cs", "4c", 0.0371, 0.25, 0.1687], ["Cs", "4c", 0.3409, 0.25, 0.8964], ["W", "4c", 0.2512, 0.25, 0.5784], ["S", "4c", 0.2085, 0.25, 0.4098], ["S", "4c", 0.4677, 0.25, 0.6066], ["S", "8d", 0.1618, 0.0034, 0.6492]], "relaxed_in": "r²SCAN+rVV10", "starting_structure": "a measured one from the Crystallography Open Database"}, "ground_state": {"method": "r²SCAN+rVV10", "program": "dft", "energy_above_hull_meV_per_atom": 0, "band_gap_eV": 2.4, "band_gap_with_spin_orbit_eV": 2.39, "magnetic_order": "none"}, "notes_on_the_results": {"notes": ["With 2% less and more volume (steps of 0.02 in ln V), and the shape and atoms relaxed, the pressure changes by +0.36 and −0.32 GPa, which is a bulk modulus of 17.1 GPa. Each 1% of volume changes a by 0.35%, b by 0.28% and c by 0.36%.", "The r²SCAN+rVV10 gap changes by −12 meV when squeezed and by +11 meV when stretched, so dE/d ln V is 0.57 eV and dE/dP is −33.6 meV per GPa.", "The gap stays direct, so the least direct gap has nearly the same slope.", "A slope of under 1 eV in the volume is within the method's error, so even its sign is unsure."]}, "run_times": {"this_property": ["r²SCAN+rVV10 relaxation in a fixed cell, 8 runs (28 atoms, 54 k-points): from 25 s (3 steps) to 49 s (5 steps) on 16 vCPUs (AMD EPYC), summing to 4.7 min.", "r²SCAN+rVV10 single point with band energies, 3 runs (28 atoms, 12 k-points, bands at 20 k-points): 15 to 16 s each on 16 vCPUs (AMD EPYC), summing to 47 s.", "Together these used 88 vCPU-minutes."]}}